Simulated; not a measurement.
{"formula": "BaSr3Ni2", "space_group": "C2/m", "property": "magnetic ground state among collinear orders", "method": {"name": "r²SCAN+rVV10", "program": "dft", "known_error": "On metals of V to Ni other than oxides and halides in our tests, it told rightly whether a magnet has a net moment or is an antiferromagnet in 82 of 96, made strong magnets' net moments 14% too large on average, and gave moments to 13 of 22 that have no magnetic order. Its competing phases and elements may have used any of our builds. Put on one zero, their energies agreed within 0.13 meV per atom in nine of ten, but about one magnetic run in fifty ended in another state."}, "notes": ["The moments are spins alone, and a site's is that within a sphere whose radius is about 0.4 of its atom's shortest bond.", "A label such as Ni1 counts that element's sites, in the structure's order.", "The polarisation is averaged over about 0.1 eV.", "Moments that are too large can reverse the polarisation's sign, as they do in iron.", "In our tests, without rVV10, r²SCAN made most magnetic metals' net moments too large, a few by over half. A weak moment can be several times too large, and even a large one may not be real."], "caution": "Some of these results are doubtful; see the notes after them.", "structure": {"cell": {"a": 19.071, "b": 4.202, "c": 14.015, "beta": 125.28}, "sites": [["Ba", "4i", 0.16, 0, 0.2642], ["Sr", "4i", 0.1584, 0, 0.768], ["Sr", "4i", 0.4062, 0, 0.0501], ["Sr", "4i", 0.4084, 0, 0.5464], ["Ni", "4i", 0.2399, 0, 0.5219], ["Ni", "4i", 0.2417, 0, 0.0244]], "relaxed_in": "r²SCAN+rVV10", "starting_structure": "a calculated one from the Alexandria database"}, "values": {"magnetic_order": "ferrimagnetic", "kind_of_order_is_decided_in_this_method": false, "net_moment_μB_per_formula_unit": 0.1, "magnetisation_T": 0.005, "site_moments_μB": {"Ni1": [0.38, -0.33], "Ni2": [0.34, -0.39]}, "spin_polarisation_at_fermi_level_percent": 1, "list_of_orders": [{"order": "spins opposed in all of the Ni1–Ni2 pairs at 6.52 Å and all at 7.86 Å", "energy_meV_per_magnetic_atom": -1.9}, {"order": "parallel spins", "energy_meV_per_magnetic_atom": 0}, {"order": "the ground state's order (spins opposed in all of the Ni1–Ni2 pairs at 6.52 Å and none at 7.86 Å)", "energy_meV_per_magnetic_atom": 2.3}, {"order": "spins opposed in none of the Ni1–Ni2 pairs at 6.52 Å and all at 7.86 Å", "energy_meV_per_magnetic_atom": 2.7}]}, "ground_state": {"method": "r²SCAN+rVV10", "program": "dft", "energy_above_hull_meV_per_atom": 51}, "notes_on_the_results": {"notes": ["Another order lies about as low in the rougher runs, and the net moment is small, so the kind of order isn't decided.", "By their coarse meshes of k-points, the list's energies can be several meV off.", "Spins are parallel out to 6.37 Å, and opposed in all of the Ni1–Ni2 pairs at 6.51 Å and in all at 6.99 Å. DFT often gives a metal weak moments that the real one lacks, so this one's may not be real.", "This is the lowest state found from 27 collinear starts. The list's distances and energies, per Ni, are from rougher runs with fewer k-points, on the structure relaxed from parallel spins. With the two compared states relaxed and with the full k-points, this state lies 4.3 meV per Ni below parallel spins. The order that is lowest in the list ends 1.6 meV per Ni above this one. The list leaves out further states, from +3.2 up.", "In its magnetic order, a distortion shifts atoms by up to 0.01 Å, which is averaged out in the structure that is given."]}}